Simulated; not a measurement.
{"formula": "DyAlO3", "space_group": "Pnma", "property": "dielectric response", "method": {"name": "r²SCAN perturbation theory, at 0 K", "program": "our DFT code", "known_error": "In our tests against measurements, in r²SCAN, electronic permittivities of main-group and closed-shell compounds were typically 4% too high (65 crystals), and static ones under 20 were 4% off (85, mostly measured at room temperature); in oxides with 4f in the core, three electronic ones were within 7% and four static ones under 30 were 1 to 22% off."}, "notes": ["The indices and the reflectance, at normal incidence, hold well below the gap and above the vibrations, and the polarisability is by Clausius and Mossotti's relation. A single permittivity is a mean over directions, and the single index and the reflectance follow from the mean electronic permittivity. The principal indices are listed lowest first, and the birefringence is their spread.", "Tensors have x along a and y in the plane of a and b, and a Born tensor is that of the atom at its site's listed position, with a row for each direction of the field. An element's sites are numbered in the structure's order.", "The listed frequencies are harmonic, at Γ and transverse, with each degenerate set given once. Stability away from Γ wasn't calculated.", "The remaining notes are on the crystal's structure and ground state.", "Dy is calculated as trivalent, with its 4f electrons held in the core, so their moment and levels are left out. Its PAW file is pslibrary's, regenerated with an added f projector that was set by agreement with VASP.", "The gap in r²SCAN is usually too narrow, but the 4f levels that are left out, above all Pr's and Tb's, can really lie inside a wide gap, and make the real one narrower still."], "caution": "The crystal's structure or ground state is in some doubt; see the notes after the results.", "values": {"static_permittivity": 16.3, "electronic_permittivity": 3.86, "ionic_permittivity": 12.5, "refractive_index": 1.96, "principal_refractive_indices": [1.946, 1.967, 1.981], "birefringence": 0.035, "reflectance_below_the_gap": 0.106, "electronic_polarisability_Å3_per_formula_unit": 5.91, "static_permittivity_tensor": [[15.8, 0, 0], [0, 15.9, 0], [0, 0, 17.3]], "electronic_permittivity_tensor": [[3.87, 0, 0], [0, 3.79, 0], [0, 0, 3.93]], "born_charges_e": [{"site": "Dy", "mean": 3.89, "tensor": [[3.9, 0, -0.02], [0, 3.73, 0], [0.19, 0, 4.05]]}, {"site": "Al", "mean": 2.97, "tensor": [[2.97, -0.08, 0.2], [0.01, 2.97, 0.19], [0.01, -0.06, 2.95]]}, {"site": "O1", "mean": -2.29, "tensor": [[-2.16, 0, -0.21], [0, -2.31, 0], [-0.32, 0, -2.41]]}, {"site": "O2", "mean": -2.28, "tensor": [[-2.36, 0.06, 0.05], [0.08, -2.2, -0.11], [0.01, -0.15, -2.3]]}], "infrared_active_frequencies_cm-1": [129, 133, 210, 214, 230, 267, 346, 364, 384, 393, 425, 435, 441, 445, 448, 485, 489, 504, 557, 573, 614, 634, 655, 664, 677], "permittivity_that_each_adds": [0.12, 0.08, 2.56, 2.73, 2.11, 0.0, 0.1, 0.04, 0.1, 0.23, 0.18, 0.02, 0.76, 1.26, 1.18, 0.42, 0.18, 0.14, 0.03, 0.01, 0.0, 0.06, 0.09, 0.04, 0.0], "other_optical_frequencies_cm-1": [101, 112, 118, 145, 149, 160, 178, 245, 260, 269, 290, 348, 354, 368, 395, 403, 409, 419, 445, 469, 473, 474, 493, 536, 539, 551, 590, 618, 637, 677, 709, 742], "highest_polar_longitudinal_frequency_cm-1": 759}, "measured": ["Measured: static permittivity 18 (perovskite, ceramic, at microwave frequency).", "Measured: static permittivity 17.6 (ceramic, at 10 GHz)."], "structure": {"cell": {"a": 5.319, "b": 7.371, "c": 5.171}, "sites": [["Dy", "4c", 0.0531, 0.25, 0.4874], ["Al", "4a", 0, 0, 0], ["O", "4c", 0.4786, 0.25, 0.5844], ["O", "8d", 0.207, 0.5446, 0.7069]], "relaxed_in": "r²SCAN", "starting_structure": "a calculated one from the Materials Project"}, "ground_state": {"method": "r²SCAN", "program": "our DFT code", "energy_above_hull_meV_per_atom": 0, "magnetic_order_without_4f_moments": "none"}, "notes_on_the_results": {"notes": ["Of the 12.5 that the ions add to the mean permittivity, 2.73 comes from the vibration at 214 cm⁻¹ (kinetic energy 52% O, 30% Dy and 18% Al), 2.56 from that at 210 cm⁻¹ (55% O, 29% Dy and 16% Al) and 2.11 from that at 230 cm⁻¹ (47% O, 32% Dy and 20% Al). The lowest vibration that adds 0.1 or more is at 129 cm⁻¹ (91% Dy), and adds 0.12. The polar vibrations' mean frequency, weighted by what each adds and taken over inverse squares, is 254 cm⁻¹.", "The lowest optical vibration's kinetic energy is 95% Dy, and the highest one's 100% O.", "The structure's symmetry forbids piezoelectricity.", "The remaining notes are on the crystal's structure and ground state.", "Learned potentials relaxed some other structures of this formula and put them higher, and DFT didn't calculate them, so one may still be lower."]}, "run_times": {"this_property": ["Our DFT code, r²SCAN DFPT Γ-point phonons, permittivity and Born charges with their ground state (20 atoms, 54 k-points, 96-point k-mesh for the field's response in a reduced basis): 8.4 min on 4 vCPUs (AMD EPYC 9R45)."]}}